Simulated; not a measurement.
{"formula": "MgPTe3", "space_group": "C2/m", "property": "lattice thermal conductivity", "of": {"temperature_K": 300}, "method": {"name": "the phonons' Boltzmann equation with three-phonon, four-phonon and isotope scattering, and wave-like tunnelling between branches, on forces from r²SCAN+rVV10", "program": "The DFT code, phono3py 4.13 and FourPhonon 1.3, with our own scripts for the force constants", "known_error": "In our test of r²SCAN+rVV10 near 300 K on 14 crystals of layers or chains, and none of molecules, it was typically a factor of 1.4 from the measured value, and mostly too high."}, "notes": ["The crystal is taken as perfectly ordered, and any mixing of its elements on one kind of site, as in a solid solution, would usually lower the conductivity, and greatly if their masses differ widely.", "The conductivity is a mean over directions, for the perfect lattice as it is at 0 K, whether or not that survives to this temperature.", "The force constants were fitted to the forces in 142 randomly displaced supercells, with Born charges found by perturbation theory with r²SCAN.", "Across weak bonds the value is the least sure: in three layered crystals, other random supercells moved it by 11 to 24%, and the ratio of the best direction to the worst by up to 37%.", "The strongest bonds set the cubic forces' share, which says little of a loosely held atom.", "The carriers' medians are weighted by the heat that each mode carries, and that of the free path needn't be the product of the other two. These medians follow whichever modes still carry the heat, so more scattering can raise them.", "The carriers' speed along a direction is only its part that way, and the figures that name no direction are of the mean.", "Branches are counted from the lowest at each wavevector.", "The phonons' mesh has 990 wavevectors, and a listed mode's share of the heat is that of all its equivalent wavevectors together. The modes nearest Γ also stand for the longer waves that the mesh misses, so their shares, and those of the lowest frequencies, depend on the mesh.", "Tunnelling between branches is in the conductivity, and is left out of the shares of the heat and of the medians.", "An element's sites are numbered in the order in which the structure lists them.", "Wavevectors q are in the reciprocal axes of the conventional cell.", "The values leave out spin–orbit coupling.", "The remaining notes are on the crystal's structure and ground state.", "Without spin–orbit coupling, a narrow gap in r²SCAN+rVV10 of a compound of Sb, Te, Hg or Tl can be too wide as well as too narrow."], "caution": "Some of these results are doubtful; see the notes after them.", "values": {"conductivity_W_per_m_K": 2.2, "conductivity_by_axis_W_per_m_K": {"a": 3.0, "b": 2.9, "c": 0.78}, "principal_conductivities_W_per_m_K": [0.58, 2.9, 3.0], "isotopically_pure_conductivity_W_per_m_K": 2.2, "conductivity_in_100_nm_grains_W_per_m_K": 1.5, "conductivity_by_axis_within_one_100_nm_grain_W_per_m_K": {"a": 2.1, "b": 2.0, "c": 0.5}, "frequency_below_which_heat_is_carried_in_100_nm_grains_cm-1": {"50%": 36, "90%": 75}, "percent_of_heat_by_the_lowest_three_branches_in_100_nm_grains": 53, "lattice_thermal_diffusivity_mm2_per_s": 1.7, "isochoric_heat_capacity_MJ_per_m3_K": 1.27, "heat_carriers": {"median_free_path_nm": 36, "median_speed_km_per_s": 1.9, "median_lifetime_ps": 17, "percent_of_heat_capacity_that_carries_half_the_heat": 1.1}, "heat_carriers_along_the_best_direction": {"median_speed_km_per_s": 1.6, "median_lifetime_ps": 16, "percent_of_heat_capacity_that_carries_half_the_heat": 0.84}, "heat_carriers_along_the_worst_direction": {"median_speed_km_per_s": 1.2, "median_lifetime_ps": 30, "percent_of_heat_capacity_that_carries_half_the_heat": 0.15}, "frequency_below_which_heat_is_carried_cm-1": {"50%": 32, "90%": 64}, "percent_of_heat_by_frequency_cm-1": {"0 to 20": 20, "20 to 30": 26, "30 to 40": 23, "40 to 50": 15, "50 to 60": 4, "60 to 70": 3, "70 to 80": 3, "80 to 90": 2, "over 90": 3}, "percent_of_heat_by_branch": {"1": 13, "2": 15, "3": 19, "4": 41, "5": 1, "6": 1, "7 to 30": 10}, "modes_that_carry_the_most_heat": [{"branch": 4, "at": "q = (1/11, 0, 0)", "equivalent_wavevectors": 2, "frequency_cm-1": 17, "speed_km_per_s": 3.7, "lifetime_ps": 99, "percent_of_heat": 2.9}, {"branch": 4, "at": "q = (0, 1/5, 0)", "equivalent_wavevectors": 2, "frequency_cm-1": 21, "speed_km_per_s": 3.6, "lifetime_ps": 74, "percent_of_heat": 2.7}, {"branch": 4, "at": "q = (0, 1/5, 1/9)", "equivalent_wavevectors": 4, "frequency_cm-1": 22, "speed_km_per_s": 3.3, "lifetime_ps": 50, "percent_of_heat": 2.4}, {"branch": 4, "at": "q = (1/11, 0, −1/9)", "equivalent_wavevectors": 2, "frequency_cm-1": 17, "speed_km_per_s": 3.5, "lifetime_ps": 76, "percent_of_heat": 2.2}, {"branch": 4, "at": "q = (1/11, 1/5, −1/9)", "equivalent_wavevectors": 4, "frequency_cm-1": 27, "speed_km_per_s": 3.4, "lifetime_ps": 44, "percent_of_heat": 2.2}, {"branch": 4, "at": "q = (1/11, 1/5, 0)", "equivalent_wavevectors": 4, "frequency_cm-1": 26, "speed_km_per_s": 3.5, "lifetime_ps": 35, "percent_of_heat": 1.9}, {"branch": 4, "at": "q = (0, 0, 1/9)", "equivalent_wavevectors": 2, "frequency_cm-1": 12, "speed_km_per_s": 2.4, "lifetime_ps": 130, "percent_of_heat": 1.7}, {"branch": 2, "at": "q = (0, 1/5, 0)", "equivalent_wavevectors": 2, "frequency_cm-1": 13, "speed_km_per_s": 2.2, "lifetime_ps": 99, "percent_of_heat": 1.4}], "heat_capacity_weighted_anharmonic_linewidth_percent_of_frequency": 2.4, "cubic_forces_at_classical_thermal_displacements_percent_of_harmonic": 19, "four_phonon_percent_of_heat_carrying_phonons_scattering": 14, "tunnelling_percent_of_conductivity": 4}, "structure": {"cell": {"a": 6.957, "b": 12.052, "c": 7.622, "beta": 107.27}, "sites": [["Mg", "4g", 0, 0.1668, 0], ["P", "4i", 0.4499, 0, 0.8452], ["Te", "4i", 0.2465, 0, 0.2532], ["Te", "8j", 0.2501, 0.3322, 0.2536]], "relaxed_in": "r²SCAN+rVV10", "starting_structure": "a guess, made by putting other elements into another crystal's structure, and relaxing or resizing it with learned potentials"}, "ground_state": {"method": "r²SCAN+rVV10", "program": "dft", "energy_above_hull_meV_per_atom": 52, "magnetic_order": "none"}, "notes_on_the_results": {"notes": ["The direction of the lowest principal value lies 1° from the normal to a and b.", "The conductivity would be 21% higher without four-phonon scattering, and 3% lower in the relaxation-time approximation.", "Our own correction for the longest sound waves, which phono3py's mesh samples poorly, gives 10% of the conductivity.", "The grains' walls are taken to scatter every phonon. The conductivity in grains includes 0.08 W/(m K) of tunnelling, which was calculated again with the walls' scattering added to the modes' widths. The values by axis within one grain include tunnelling.", "Tunnelling isn't calculated again for the mean values without four-phonon scattering and with one isotope of each element, but is held at 0.08 W/(m K).", "By the fitted force constants, the lowest optical mode at Γ is 11 cm⁻¹, with 93% of its kinetic energy on Te (63% on Te2 and 30% on Te1); and the lowest mode of the waves that double the cell, at q = (0, 0, 1/2), is 10 cm⁻¹, with 93% of its kinetic energy on Te (61% on Te2 and 32% on Te1). Under 40 cm⁻¹ the fit can be off by tens of cm⁻¹, and can hide a weak instability. A mode can be low because its atoms are heavy, so these shares needn't show which atom is held most loosely.", "In its harmonic spectrum, by frozen waves, a mode at Γ or on the zone's boundary is too soft, beside the calculation's noise, to be sure of its frequency or that it's real."]}, "run_times": {"this_property": ["Drawing of randomly displaced supercells: 1 s on 4 vCPUs (AMD EPYC).", "r²SCAN+rVV10 single point, 142 runs: from 7 s (40 atoms, 6 k-points) to 31 s (50 atoms, 16 k-points) on 16 vCPUs (AMD EPYC), summing to 31 min.", "r²SCAN+rVV10 single point, 4 runs (30 atoms, 6 k-points): 21 to 23 s each on 4 vCPUs (AMD EPYC), summing to 89 s.", "r²SCAN DFPT permittivity and Born charges with their ground state (10 atoms, 100 k-points, 180-point k-mesh for the density and further k-points of its own for the field's response): 96 s on 16 vCPUs (AMD EPYC).", "phono3py and FourPhonon, phonon Boltzmann transport with three-phonon scattering and randomly sampled four-phonon processes, after a fit of force constants to given forces (10 atoms, 990 three-phonon q-points): 5.2 min on 16 vCPUs (AMD EPYC).", "Together these used 10 vCPU-hours."]}}